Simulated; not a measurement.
{"formula": "Sc6MoO12", "space_group": "R-3", "property": "point defect", "of": {"defect": "interstitial Sc"}, "method": {"name": "r²SCAN supercell at one k-point, searched from several starting structures in PBEsol, relaxed in VASP, given its energies by single points in our DFT code, corrected for its size, and set against HSE06's band edges", "program": "VASP 6.6.1 for the supercells' structures, with our DFT code for their energies, our DFT code for the band edges and the permittivity, our DFT code for the search for higher spins, and pydefect 0.10.1 for the correction", "known_error": "This sort of defect wasn't checked systematically, but donors' levels deeper than 0.1 eV were 0.4 eV from measured ones on average, and anion vacancies' 0.6 eV; formation energies were 0.5 eV off for Schottky and Frenkel pairs, nearly all in halides, and a like calculation of neutral oxygen vacancies was 0.8 eV off. All those tests but the oxygen vacancies' had VASP's energies for the supercells, and not our DFT code's. For those energies the cells weren't relaxed again in our DFT code, which would usually change the energies only slightly. A capture's relaxation and emission peak are more sensitive to that."}, "notes": ["Charges from +3 to +1 were calculated, in a supercell of 114 atoms whose images lie 11.0 Å apart. There, at one mean-value k-point, away from Γ, VASP relaxed eight defect structures with PBEsol, and then, with r²SCAN, the best at each charge that the defect held. A relaxation stops, often at its first step in the second functional, once it is predicted to gain under 4 meV more in the first or 8 meV in the second, and that gain is counted. One that runs out of steps may have up to 50 meV left. The size correction (after Kumagai and Oba) uses a static permittivity of 26 to 48 by axis.", "Where Sc has a partly filled d or f shell, its levels are less sure, since r²SCAN misplaces such a shell.", "The remaining notes are on the crystal's structure and ground state.", "The gap in r²SCAN is typically 20 to 30% too narrow, by our tests."], "caution": "Some of these results are doubtful; see the notes after them.", "values": {"host_band_gap_eV": 3.8, "stable_charges": [3, 2, 1, 0], "further_charges_may_be_stable": true, "transition_levels": [{"charges": "+3/+2", "above_valence_band_eV": 3.02, "below_conduction_band_eV": 0.77}, {"charges": "+2/+1", "above_valence_band_eV": 3.49, "below_conduction_band_eV": 0.31}, {"charges": "+1/0", "above_valence_band_eV": null, "below_conduction_band_eV": null}], "formation_energy_with_fermi_level_at_valence_band_top_eV": {"+3": -5.52, "+2": -2.49, "+1": 0.99, "0": null}, "formation_energy_with_fermi_level_in_mid_gap_eV": 0.18, "growth_for_these_energies": {"favours_the_defect": "most", "chemical_potentials_from_elements_at_0_K_eV": {"Sc": -6.11}, "in_equilibrium_with": ["the phases into which the crystal would decompose, in its place", "solid Sc₂O₃ from the Materials Project", "solid Sc₂Mo₃O₁₂ from the Materials Project", "solid MoO₂ from the Materials Project"]}, "opposite_growth": {"chemical_potentials_from_elements_at_0_K_eV": {"Sc": -7.99}, "in_equilibrium_with": ["the phases into which the crystal would decompose, in its place", "O₂ gas at 1000 K and 1 bar", "solid Sc₂O₃ from the Materials Project"], "adds_to_formation_energy_eV": 1.88}, "unpaired_electrons": {"+3": 0, "+2": 1, "+1": null}, "capture_of_a_carrier": {"charge_before": 2, "captures": "hole", "zero_phonon_line_eV": 3.02, "relaxation_energy_eV": 1.07, "mean_phonon_energy_meV": null, "huang_rhys_factor": null, "classical_barrier_to_nonradiative_capture_eV": null, "emission_peak_if_radiative_eV": 1.95, "emission_width_at_300_K_eV": 0.69}}, "structure": {"cell": {"a": 9.228, "c": 8.729}, "sites": [["Sc", "18f", 0.0336, 0.2504, 0.6391], ["Mo", "3a", 0, 0, 0], ["O", "18f", 0.0251, 0.185, 0.8798], ["O", "18f", 0.0245, 0.217, 0.3946]], "relaxed_in": "r²SCAN", "starting_structure": "a calculated one from the Alexandria database"}, "ground_state": {"method": "r²SCAN", "program": "our DFT code", "energy_above_hull_meV_per_atom": 9, "magnetic_order": "none"}, "notes_on_the_results": {"notes": ["Aligned by the mean electrostatic potential, HSE06's valence-band top lies 0.66 eV below r²SCAN's, and its conduction-band bottom 0.33 eV above r²SCAN's, whose gap is 2.81 eV with the supercell's settings. Unless it is said below, a deep level stays put while those edges move, so its depth changes by that edge's shift.", "The formation energies and levels are from single points in our DFT code with r²SCAN, at the same k-point, on the structures that VASP relaxed: the perfect cell's and the defect's at charges of +3, +2 and +1. The elements' energies are our DFT code's too, as the chemical potentials are. The structures, the spins, the orbitals that decide which states count, the band masses and the relaxation that follows a capture are VASP's. So are r²SCAN's own gap and band edges above, and the energy by which the perfect crystal traps a carrier, which therefore compares only roughly with the energies here.", "The level (+1/0) isn't given: a further electron may well be held like the one before it, but this method can't show how deeply. It isn't known whether the defect can turn negative. At a charge of +1 the electron has a wide orbital made of the band's own states, so that electron's energy is counted from the conduction-band bottom, and moves with it from r²SCAN to HSE06.", "At a charge of +3, it has 6 O at 2.04 Å. At a charge of +2, with one unpaired electron and 73% of the atoms' spin on one Mo, it has 6 O at 2.06 to 2.11 Å. At a charge of +1, with two unpaired electrons and 77% of the atoms' spin on two Mo, it has 6 O at 2.05 to 2.11 Å.", "These energies put the crystal 9 meV per atom above its competing phases of other formulas, which is within the functional's error, so it is taken as level with them, which narrows the chemical potentials' range or fixes them. From its element at 0 K, whatever else that would form, it costs 6.11 eV less.", "Where a closed shell's last filled and first empty orbitals lay close in energy and were at least partly localised, our DFT code relaxed it in r²SCAN both without spin and as a triplet. For the charge of +1, where they lay 0.19 eV apart, the triplet was then relaxed in VASP too, and there it lies 0.07 eV lower than the closed shell once the spread carriers have moved with the band edges (0.40 eV lower before), and so takes its place. So the spin at +1 is unsure in r²SCAN. No state with opposed spins and no net moment was sought.", "At a charge of +2 the defect can capture a hole from the valence-band top, which frees 3.02 eV. The atoms then rearrange, by 16.1 amu^½ Å in mass-weighted distance, and give 1.07 eV to phonons, so the emission peaks at 1.95 eV. Of that relaxation, 0.34 eV is the correction for the cell's size, mostly for the ions' polarisation beyond it. The motion and its forces are only those within the cell. An atom moves by 1.5 Å or more, so that distance is too long if a like site lies nearer. By the forces that set off that motion, the phonons' mean energy is 71 meV, and so the Huang–Rhys factor is 15. That makes the band 0.65 eV wide at half its height in the cold, and 0.69 eV at 300 K. The two states' parabolas cross 0.89 eV up, which is the classical barrier to capture without light. Any error in HSE06's gap passes into these energies. One pair of parabolas doesn't describe so long a move, so the phonons' energy, the Huang–Rhys factor and the barrier can't be trusted. The hole is taken from its band's edge, though by this method it first traps itself in this crystal, by 0.68 eV, which would lower the zero-phonon line by as much. In our tests in GaN, this method's emission peaks were 0.15 to 0.9 eV too low.", "These numbers aren't settled, and are only for information. With the Fermi level at the valence-band top, the formation energy came out at 4.75 eV or less at a charge of 0. A bound isn't a run's energy, but that of the next charge with a weakly bound carrier added.", "O₂ is taken as no richer than at 1000 K and 1 bar, and all else is at 0 K. With the Fermi level less than 1.84 eV above the valence-band top its energy is below zero, so it would form until it had pushed the Fermi level back.", "Each charge's spin was chosen at a k-point that splits degenerate levels, and in PBEsol unless another came close there or a triplet was run as above, so a higher one may be the true one. Only its likeliest places were calculated, so a lower one may have been missed. Only the nearest neighbours are listed, so longer bonds may be left out. In such a compound of Mo, HSE06's gap may be too wide as well as too narrow, and the levels' depths err with it. The edges' error also passes into the formation energies of charged states, and of those with a shallow or localised carrier."]}, "run_times": {"this_property": ["Our DFT code, r²SCAN single point (19 atoms, 54 k-points): 12 s on 4 vCPUs (Intel Xeon 6975P-C).", "Our DFT code, HSE06 single point with band energies (19 atoms, 54 k-points, bands at 6 k-points): 1.7 min on 16 vCPUs (AMD EPYC).", "Our DFT code, r²SCAN single point with band energies (19 atoms, 100 k-points, bands at 4 k-points): 14 s on 4 vCPUs (Intel Xeon Platinum 8488C).", "Our DFT code, r²SCAN DFPT Γ-point phonons, permittivity and Born charges with their ground state (19 atoms, 81 k-points, further k-points of its own for the field's response): 41 s on 16 vCPUs (AMD EPYC).", "pydefect, finite-size charge corrections, 15 runs: 2 to 3 s each on 4 vCPUs, summing to 39 s.", "Our DFT code, r²SCAN relaxation of a supercell's atoms, to compare its spins, 2 runs (115 atoms, 1 k-point): 5.0 min (3 steps) and 28 min (spin-polarised, 11 steps) on 4 vCPUs (Intel Xeon).", "Our DFT code, r²SCAN single point, 4 runs (1 k-point): from 34 s (115 atoms, charged cell) to 1.9 min (115 atoms, spin-polarised, charged cell) on 4 vCPUs (Intel Xeon), summing to 4.9 min.", "Its runs, timed or not, include those on the perfect crystal, and any on an element, but not those behind its hull of competing phases."]}}